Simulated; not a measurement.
{"formula": "Cd3ZnS4", "space_group": "P-43m", "property": "point defect", "of": {"defect": "Cd on Zn's site"}, "method": {"name": "r²SCAN supercell at one k-point, searched from several starting structures in PBEsol, corrected for its size, and set against HSE06's band edges", "program": "VASP 6.6.1, with our DFT code for the band edges and the permittivity, and pydefect 0.10.1 for the correction", "known_error": "This sort of defect wasn't checked systematically, but donors' levels deeper than 0.1 eV were 0.4 eV from measured ones on average, and anion vacancies' 0.6 eV; formation energies were 0.5 eV off for Schottky and Frenkel pairs, nearly all in halides, and a like calculation of neutral oxygen vacancies was 0.8 eV off."}, "notes": ["An electron that might trap itself beside it wasn't sought. Only the nearest neighbours are listed, so longer bonds may be left out.", "The remaining notes are on the crystal's structure and ground state.", "The gap in r²SCAN is typically 20 to 30% too narrow, by our tests."], "caution": "Some of these results are doubtful; see the notes after them.", "values": {"host_band_gap_eV": 2.33, "stable_charges": [0], "transition_levels": [], "formation_energy_with_fermi_level_at_valence_band_top_eV": {"+2": 0.78, "0": -0.02}, "formation_energy_with_fermi_level_in_mid_gap_eV": -0.02, "growth_for_these_energies": {"favours_the_defect": "most", "chemical_potentials_from_elements_at_0_K_eV": {"Cd": 0.0, "Zn": -0.34}, "in_equilibrium_with": ["the phases into which the crystal would decompose, in its place", "solid CdS from the Materials Project", "solid ZnS from the Materials Project"]}}, "structure": {"cell": {"a": 5.753}, "sites": [["Cd", "3c", 0, 0.5, 0.5], ["Zn", "1a", 0, 0, 0], ["S", "4e", 0.2365, 0.2365, 0.2365]], "relaxed_in": "r²SCAN", "starting_structure": "a calculated one from the Materials Project"}, "ground_state": {"method": "r²SCAN", "program": "our DFT code", "energy_above_hull_meV_per_atom": 13, "magnetic_order": "none"}, "notes_on_the_results": {"notes": ["Charges from +2 to −2 were calculated, in a supercell of 48 atoms whose images lie 10.0 Å apart. There, at one mean-value k-point, away from Γ, VASP relaxed 16 defect structures with PBEsol, and then, with r²SCAN, the best at each charge that the defect held. A relaxation stops, often at its first step in the second functional, once it is predicted to gain under 4 meV more in the first or 8 meV in the second, and that gain is counted. One that runs out of steps may have up to 50 meV left. The size correction (after Kumagai and Oba) uses a static permittivity of 9.1.", "Aligned by the mean electrostatic potential, HSE06's valence-band top lies 0.40 eV below r²SCAN's, and its conduction-band bottom 0.20 eV above r²SCAN's, whose gap is 1.73 eV with the supercell's settings. Unless it is said below, a deep level stays put while those edges move, so its depth changes by that edge's shift.", "The defect is neutral at every Fermi level, with no level in the gap. No positive state was found to be stable in the gap (though the crossing (+2/0) lies only 0.40 eV inside the valence band).", "At a charge of 0, it has 4 S at 2.53 Å, where Zn had 4 S at 2.36 Å.", "At a charge of +2 it or the atoms near it can rearrange, but the best such structure that was found misses being stable by 0.80 eV where it comes nearest: it has 4 S at 2.42 to 2.67 Å, where Zn had 4 S at 2.36 Å, and lies 0.7 Å off the site, and 2 S atoms have moved 0.9 Å off their sites, and two S have formed a bond of 2.13 Å.", "These energies put the crystal 13 meV per atom above its competing phases of other formulas, which is within the functional's error, so it is taken as level with them, which narrows the chemical potentials' range or fixes them.", "With the Fermi level at the valence-band top, the formation energy is 3.78 eV at a charge of −1 and 7.84 eV at −2. By these runs those charges are never stable, and in a larger cell the defect may not keep them.", "When neutral it costs about nothing, so it mixes freely with the host."]}, "run_times": {"this_property": ["Our DFT code, r²SCAN single point (8 atoms, 54 k-points): 11 s on 4 vCPUs (Intel Xeon).", "Our DFT code, HSE06 single point (8 atoms, 54 k-points): 15 s on 16 vCPUs (AMD EPYC).", "Our DFT code, r²SCAN single point with band energies (8 atoms, 5×5×5 k-mesh, bands at 4 k-points): 6 s on 4 vCPUs (AMD EPYC).", "Our DFT code, r²SCAN DFPT Γ-point phonons, permittivity and Born charges with their ground state (8 atoms, 5×5×5 k-mesh, further k-points of its own for the field's response): 21 s on 16 vCPUs (AMD EPYC).", "pydefect, finite-size charge corrections, 16 runs: 2 to 3 s each on 4 vCPUs (AMD EPYC), summing to 33 s.", "Its runs, timed or not, include those on the perfect crystal, and any on an element, but not those behind its hull of competing phases."]}}